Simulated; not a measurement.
{"formula": "Mg5ZrAg4", "space_group": "P4/mmm", "property": "magnetic moments under pressure", "method": {"name": "r²SCAN, from cells of slightly less and more volume with the shape and atoms relaxed, at 0 K", "program": "dft", "known_error": "In our tests of r²SCAN on three strongly magnetic metals, the net moment's fall with pressure was within 12% of the measured one in two of them, but three times too small in YFe₂, and in 29 crystals whose d ln m/d ln V was 1 or more, another meta-GGA found no magnetic order in half, and typically differed by a factor of two in the rest."}, "notes": ["The remaining notes are on the crystal's structure and ground state.", "r²SCAN can give a metal moments that are too large, or that the real one lacks, and can choose the wrong order."], "caution": "The crystal's structure or ground state is in some doubt; see the notes after the results.", "structure": {"cell": {"a": 3.212, "c": 18.378}, "sites": [["Mg", "1a", 0, 0, 0], ["Mg", "2g", 0, 0, 0.1886], ["Mg", "2g", 0, 0, 0.3776], ["Zr", "1d", 0.5, 0.5, 0.5], ["Ag", "2h", 0.5, 0.5, 0.0936], ["Ag", "2h", 0.5, 0.5, 0.2836]], "relaxed_in": "r²SCAN", "starting_structure": "a calculated one from the Alexandria database"}, "values": {"log_moment_slope_with_log_volume": 1.17, "hydrostatic_bulk_modulus_GPa": 70.0}, "ground_state": {"method": "r²SCAN", "program": "dft", "energy_above_hull_meV_per_atom": 23, "magnetic_order": "antiferromagnetic", "kind_of_order_is_decided_in_this_method": false}, "notes_on_the_results": {"notes": ["With 2% less and more volume (steps of 0.02 in ln V), and the shape and atoms relaxed, in the same magnetic order, the pressure changes by +1.46 and −1.34 GPa, which is a bulk modulus of 70.0 GPa. Each 1% of volume changes a by 0.32% and c by 0.37%.", "The integral of the spin density's size, which is 0.09 μB per atom, changes by −2.33% when squeezed and by +2.33% when stretched, so d ln m/d ln V is 1.17.", "The remaining notes are on the crystal's structure and ground state.", "The magnetic order is undecided, since the lowest states are too close to rank with confidence.", "In its magnetic order, a distortion strains the crystal by up to 0.3% and shifts atoms by up to 0.03 Å, which is averaged out in the structure that is given."]}, "run_times": {"this_property": ["r²SCAN relaxation in a fixed cell, 8 runs (40 atoms, 120 k-points, spin-polarised): from 82 s (1 step) to 4.1 min (3 steps) on 16 vCPUs, summing to 19 min."]}}